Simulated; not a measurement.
{"formula": "Mg2AlSbO6", "space_group": "R3", "property": "large polarons", "method": {"name": "r²SCAN, by Fröhlich's model and Feynman's solution of it, from the band masses, the Born charges and the vibrations at Γ", "program": "dft", "known_error": "In our tests on six simple semiconductors and halides, the electrons' coupling lay within 20% of the value that follows from measurements in five (listed by Devreese, arXiv:cond-mat/0004497) and was half of it in CuCl (whose measured phonon we took from memory), and holes, edges of d or f bands and compounds of Pb, Bi or Po weren't tested."}, "notes": ["Spin–orbit coupling is left out. Where an edge is made of the levels of Sb, other than s levels, it can change that carrier's mass severalfold, and the other values change with the mass.", "Masses are in electron masses, at the polar phonons' energy from each band edge, and α is the Fröhlich coupling. The model leaves out short-range forces, which can trap a carrier whatever its α.", "Here k is in the reciprocal vectors of the cell that is given.", "The remaining notes are on the crystal's structure and ground state.", "The gap in r²SCAN is typically 20 to 30% too narrow, by our tests."], "structure": {"cell": {"a": 5.072, "c": 13.479}, "sites": [["Mg", "3a", 0, 0, 0], ["Mg", "3a", 0, 0, 0.4996], ["Al", "3a", 0, 0, 0.2111], ["Sb", "3a", 0, 0, 0.7088], ["O", "9b", 0.0453, 0.6994, 0.2784], ["O", "9b", 0.0508, 0.3579, 0.7806]], "relaxed_in": "r²SCAN", "starting_structure": "a calculated one from the Alexandria database"}, "values": {"electron_frohlich_coupling": 1.63, "electron_polaron_binding_meV": 146, "electron_polaron_mass_m_e": 0.6, "hole_frohlich_coupling": 4.79, "hole_polaron_binding_meV": 453, "hole_polaron_mass_m_e": null, "mean_longitudinal_polar_phonon_meV": 88}, "ground_state": {"method": "r²SCAN", "program": "dft", "energy_above_hull_meV_per_atom": 33, "magnetic_order": "none"}, "notes_on_the_results": {"notes": ["ε∞ is 3.38 and ε₀ is 10.3, and 1/ε∞ − 1/ε₀, as a mean over directions, is 0.199. The longitudinal polar modes that screen most lie between 64 and 98 meV.", "Electrons, at Γ: the conductivity mass is 0.44, and α uses ⟨√m⟩² = 0.43. Summed over the polar modes, α is 1.63, and with a mean phonon of 88 meV the length √(ħ/2mω) is 10.1 Å. The polaron is bound by 146 meV, and its mass is 0.60.", "Holes, at a point near k = (0.17, 0.13, 0.04): the conductivity mass is 4.1, and α uses ⟨√m⟩² = 3.8. Summed over the polar modes, α is 4.79, and with a mean phonon of 88 meV the length √(ħ/2mω) is 3.4 Å. The polaron is bound by 453 meV, and its mass is 17. With the band's anisotropy, the coupling adds to the polaron's mass, to first order, as α = 5.41 would in a round band. By direction and band, the masses run from about 2.0 to 8.1 or more, so one mass stands for them only roughly. So heavy a carrier, with so short a length, may really be a small polaron, which this model doesn't describe. The band is no ellipsoid, and by a rough estimate its warping could change the polaron's mass by over a fifth. So the polaron's mass counts as no value.", "Each band within 0.12 eV of an edge is calculated out to 0.4 Å⁻¹ from it, and interpolated smoothly between the calculated directions. The conductivity mass is from the carriers' mean squared speed in those bands, by Boltzmann's weights. Their kT is set to two fifths of the phonons' energy, so that a parabolic band's current would be carried at that energy.", "For the coupling and the range of masses, a band is taken as a parabola in each direction, which understates α and the polaron's mass where it flattens further out. Where it doesn't reach the phonons' energy, the parabola is fitted where it comes nearest to that, and is rough. In the coupling, a split-off band counts by its Boltzmann factor at 300 K, or is left out if it's over 0.04 eV away and flat in some direction. A polaron's mass is the conductivity mass times the factor that Feynman's whole solution gives for the ellipsoid that best fits its band."]}, "run_times": {"this_property": ["r²SCAN DFPT Γ-point phonons, permittivity and Born charges with their ground state (10 atoms, 98 k-points, further k-points of its own for the field's response): 21 s on 16 vCPUs (AMD EPYC).", "r²SCAN single point with band energies, 2 runs (10 atoms, 98 k-points): 4 s (bands at 1 k-point) and 10 s (bands at 77 k-points) on 4 vCPUs (AMD EPYC).", "r²SCAN single point with band energies (10 atoms, 98 k-points, bands at 393 k-points): 14 s on 16 vCPUs (AMD EPYC).", "Together these used 10 vCPU-minutes."]}}